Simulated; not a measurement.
{"formula": "Ga2TeSeS", "space_group": "Cc", "property": "relaxed structure and formation energy", "method": {"name": "r²SCAN+rVV10", "program": "dft"}, "notes": ["A learned potential took the relaxation's first steps, and DFT finished it. No distortion of lower symmetry was looked for, except any that an order of spins or orbitals brings, so the crystal may be unstable against one.", "The values with spin–orbit coupling rest on a further run, with no atom moved. All the others leave it out.", "The hull is built from a list of measured and predicted phases of these elements, in the same method. Most of those were relaxed by a learned potential and then loosely by DFT, which in a few left the potential's cell as it was.", "A label such as Ga1 counts that element's sites, in the structure's order.", "Our list of phases has no other structure of this formula, so none was compared.", "Without spin–orbit coupling, a narrow gap in r²SCAN+rVV10 of a compound of Sb, Te, Hg or Tl can be too wide as well as too narrow."], "structure": {"cell": {"a": 11.77, "b": 7.037, "c": 7.201, "beta": 120.04}, "sites": [["Ga", "4a", 0, 0.0655, 0], ["Ga", "4a", 0.1703, 0.4133, 0.4928], ["Te", "4a", 0.2201, 0.1005, 0.6913], ["Se", "4a", 0.0339, 0.4071, 0.103], ["S", "4a", 0.3707, 0.427, 0.126]], "relaxed_in": "r²SCAN+rVV10", "before_relaxation": {"source": "a calculated one from the Open Quantum Materials Database", "space_group": "Cc", "cell": {"a": 11.89, "b": 7.039, "c": 7.319, "beta": 120.15}, "sites": [["Ga", "4a", 0, 0.0674, 0], ["Ga", "4a", 0.1729, 0.4144, 0.4935], ["Te", "4a", 0.2241, 0.0918, 0.6786], ["Se", "4a", 0.0328, 0.4139, 0.1034], ["S", "4a", 0.3719, 0.4205, 0.1245]]}}, "values": {"formation_energy_eV_per_atom": -0.591, "energy_above_hull_meV_per_atom": 54, "cohesive_energy_eV_per_atom": 3.46, "band_gap_eV": 0.94, "gap_is_direct": false, "least_direct_gap_eV": 0.99, "density_g_per_cm3": 4.86, "volume_Å3_per_atom": 25.81, "magnetic_order": "none", "formation_energy_with_spin_orbit_eV_per_atom": -0.588, "band_gap_with_spin_orbit_eV": 0.91, "least_direct_gap_with_spin_orbit_eV": 0.97, "dimensions_of_bonding": 3, "is_polar": true, "nearest_neighbours_Å": {"Ga–S": 2.34, "Ga–Se": 2.44, "Ga–Te": 2.53}, "neighbours": {"Ga1": "2 S at 2.34 Å, 1 Se at 2.49 Å and 1 Te at 2.53 Å [GaS₂SeTe tetrahedron, angles 104 to 122°]", "Ga2": "1 S at 2.34 Å, 2 Se at 2.44 and 2.47 Å and 1 Te at 2.53 Å [GaSSe₂Te tetrahedron, angles 103 to 118°]", "Te": "2 Ga at 2.53 Å (102° apart)", "Se": "3 Ga (1 at 2.44, 1 at 2.47 and 1 at 2.49 Å)", "S": "3 Ga at 2.34 Å"}, "shortest_distances_of_other_pairs_Å": {"Ga–Ga": 3.72}, "lowest_mixture_of_other_formulas": [{"formula": "Ga2TeS2", "space_group": "I4_1md", "share_of_atoms": 0.5, "formation_energy_eV_per_atom": -0.69, "structure_is_from": "the Materials Project"}, {"formula": "Ga2TeSe2", "space_group": "I4_1md", "share_of_atoms": 0.5, "formation_energy_eV_per_atom": -0.6, "structure_is_from": "the Materials Project"}], "energy_above_that_mixture_meV_per_atom": 54}, "notes_on_the_results": {"notes": ["Through its 1 Te, 1 Se and 2 S, Ga1 shares corners with 7 Ga (Ga–S/Te/Se–Ga 102 to 116°). Through its 1 Te, 2 Se and 1 S, Ga2 shares corners with 7 Ga (Ga–Se/S/Te–Ga 102 to 116°).", "The formation energy is relative to α-Ga, trigonal Te, trigonal Se and orthorhombic S₈.", "No moments survive from a start with parallel spins.", "The band gap is indirect, from a point near k = (0, 0.26, 0) to Γ. At their nearest, the two edges' k-points lie 0.23 Å⁻¹ apart. The least direct gap lies at Γ. Here k is in the reciprocal axes of the conventional cell."], "on_the_method": {"known_error": "On compounds with a large volume per atom in our tests, it missed measured formation enthalpies by 0.06 eV per atom and volumes by 1.7% on average. Its competing phases and elements may have used any of our builds. Put on one zero, their energies agreed within 0.13 meV per atom in nine of ten, but about one magnetic run in fifty ended in another state."}}, "run_times": {"relaxation_and_ground_state": ["The learned potential PET-MAD, first guess at the structure, which DFT may not use (10 atoms): 12 s on 4 vCPUs (AMD EPYC).", "r²SCAN+rVV10 single point, 3 runs (10 atoms): from 22 s (48 k-points) to 87 s (48 k-points, spin-polarised) on 4 vCPUs (Intel Xeon), summing to 2.5 min.", "r²SCAN+rVV10 relaxation (10 atoms, 72 k-points, 7 steps): 9 s on 16 vCPUs (AMD EPYC).", "r²SCAN+rVV10 single point with band energies (10 atoms, 96 k-points, bands at 150 k-points): 28 s on 16 vCPUs (Intel Xeon).", "r²SCAN+rVV10 single point with band energies (10 atoms, 96 k-points, bands at 14 k-points): 34 s on 4 vCPUs (Intel Xeon).", "r²SCAN+rVV10+SOC single point with band energies (10 atoms, 48 k-points, bands at 11 k-points): 25 s on 16 vCPUs (Intel Xeon).", "Together these used 30 vCPU-minutes."]}}